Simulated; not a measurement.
{"material": "amorphous La₀.₈Al₀.₂O₁.₅ on InGaAs₂", "family": "amorphous insulators on silicon, germanium and other cubic channels", "design": {"channel": "InGaAs2", "host": "La", "guest": "Al", "share": 0.2, "nitrogen": 0}, "what": "one cell of amorphous La₀.₈Al₀.₂O₁.₅", "formula": "Al8La32O60", "method": "Quenched from the melt with the learned potential PET-MAD, which also gave the vibrations, and relaxed with its cell in r²SCAN (our DFT code). The gap with vibrations is from one snapshot, so its difference from the gap at rest is noisy. A gap is at Γ. It passes over one filled level for every 20 anions, and up to as many empty ones that are spread over fewer than ten atoms. The optical permittivity is from r²SCAN in VASP.", "check_against_measurements": {"summary": "This method failed its check, against internal photoemission from one group on 12 channels and photoemission from seven groups on silicon. Between channels, a change in the insulator's conduction edge over the channel's valence edge was 0.68 eV off (root mean square), where 0.5 was allowed and predicting no change gives 0.70. A change of insulator was 0.69 eV off for electrons, against 0.64, and 0.87 for holes, against 0.92. Without silica, both were about twice as far off as predicting no change. Against internal photoemission, the conduction edges of insulators other than silica lay 0.5 eV too low on silicon, on average, and 0.5 eV too high on germanium. Barriers for holes were 0.7 eV too high on average, and Al₂O₃'s and HfO₂'s on silicon 0.9 to 2.3 eV too high. Nine of the alloy channels weren't compared, SiGe among them. The channel's gap, which the barrier for electrons subtracts, is unchecked, as are the density, the permittivity and the bonds.", "properties": {}}, "caveats": ["By our own rule, a cell is partly crystallised if its cations' strongest Bragg peak is over half a perfect crystal's. Glassy ones have 0.15 to 0.4 of it, and some lie between.", "The hybrid's gaps of these glasses can miss those of real films by about 2 eV either way. Silica's is 9.9 eV against a measured 8.9 (Afanas'ev and Stesmans, 2000)."], "quench_ps": 13.8, "partly_crystallised": false, "density_g_cm3": 5.67, "optical_permittivity_zz": 4.004, "gap_ev": {"r2scan": 4.131, "hse06": 5.152, "dielectric_dependent_pbe0": 5.888, "dielectric_dependent_pbe0_with_vibrations": 5.699}, "cations": {"Al": {"anions_around": 4.125, "median_bond_angstrom": 1.766}, "La": {"anions_around": 6.469, "median_bond_angstrom": 2.479}}, "largest_force_left_ev_angstrom": 0.052, "structure_from_learned_potential": {"lattice_angstrom": [[11.823, 0.0, 0.0], [0.0, 11.823, 0.0], [0.0, 0.0, 11.823]], "sites_fractional": [["Al", 0.1023, 0.4112, 0.7327], ["O", 0.534, 0.4974, 0.0454], ["O", 0.696, 0.6344, 0.8241], ["La", 0.6352, 0.4316, 0.8472], ["La", 0.8689, 0.8807, 0.1205], ["La", 0.6038, 0.33, 0.1376], ["La", 0.0601, 0.6299, 0.8762], ["La", 0.592, 0.6793, 0.664], ["O", 0.9334, 0.6852, 0.0349], ["O", 0.442, 0.9991, 0.4914], ["O", 0.9098, 0.8647, 0.3187], ["La", 0.7179, 0.6469, 0.0243], ["O", 0.9766, 0.465, 0.4196], ["La", 0.1258, 0.3354, 0.191], ["O", 0.3175, 0.9033, 0.9547], ["La", 0.7246, 0.0779, 0.9674], ["La", 0.3485, 0.0656, 0.0971], ["O", 0.4833, 0.1322, 0.7337], ["Al", 0.4926, 0.1508, 0.8826], ["La", 0.3694, 0.2699, 0.3511], ["O", 0.3189, 0.6742, 0.3032], ["O", 0.2366, 0.9515, 0.7096], ["La", 0.9613, 0.1034, 0.7593], ["O", 0.7333, 0.8078, 0.6062], ["La", 0.3463, 0.5142, 0.6588], ["Al", 0.0246, 0.7862, 0.363], ["O", 0.5462, 0.783, 0.3677], ["O", 0.7333, 0.3434, 0.3111], ["La", 0.746, 0.7844, 0.4093], ["Al", 0.2062, 0.9313, 0.8571], ["Al", 0.5128, 0.2587, 0.6605], ["O", 0.7212, 0.842, 0.9687], ["La", 0.0609, 0.2915, 0.4963], ["O", 0.1474, 0.8626, 0.4021], ["Al", 0.0349, 0.6184, 0.1249], ["La", 0.3537, 0.5378, 0.9777], ["O", 0.1322, 0.0572, 0.8974], ["La", 0.1184, 0.0462, 0.304], ["O", 0.5304, 0.0246, 0.9547], ["O", 0.7194, 0.9981, 0.1724], ["La", 0.2048, 0.2651, 0.9055], ["O", 0.3644, 0.9238, 0.2457], ["O", 0.9217, 0.0046, 0.955], ["O", 0.7531, 0.4544, 0.0187], ["O", 0.1536, 0.9755, 0.1125], ["La", 0.1628, 0.5744, 0.4155], ["La", 0.3572, 0.8174, 0.4371], ["O", 0.3597, 0.1748, 0.9339], ["O", 0.6969, 0.9926, 0.4275], ["O", 0.2027, 0.1499, 0.4634], ["O", 0.0592, 0.6885, 0.253], ["O", 0.6519, 0.234, 0.6139], ["La", 0.6219, 0.4158, 0.4736], ["O", 0.8046, 0.2591, 0.8216], ["O", 0.4371, 0.6139, 0.8008], ["La", 0.8264, 0.835, 0.7853], ["La", 0.4952, 0.8348, 0.9081], ["O", 0.4287, 0.274, 0.5404], ["O", 0.8998, 0.2326, 0.6036], ["O", 0.0047, 0.2171, 0.3226], ["O", 0.2135, 0.3921, 0.3642], ["O", 0.48, 0.3738, 0.7454], ["O", 0.5303, 0.8549, 0.7204], ["O", 0.9604, 0.0496, 0.1688], ["O", 0.9956, 0.7016, 0.4808], ["O", 0.7199, 0.6614, 0.2225], ["La", 0.8419, 0.5004, 0.2881], ["O", 0.2135, 0.4683, 0.8193], ["La", 0.5027, 0.6219, 0.2468], ["Al", 0.0455, 0.0599, 0.0327], ["O", 0.9595, 0.692, 0.721], ["La", 0.8224, 0.148, 0.2729], ["O", 0.1173, 0.4748, 0.601], ["La", 0.2552, 0.7923, 0.1389], ["O", 0.5893, 0.2486, 0.9386], ["O", 0.2611, 0.3807, 0.0566], ["O", 0.4997, 0.5502, 0.5436], ["La", 0.3146, 0.0919, 0.6069], ["O", 0.7504, 0.5754, 0.4581], ["O", 0.9885, 0.4779, 0.1388], ["La", 0.6301, 0.0009, 0.6163], ["O", 0.9815, 0.4505, 0.8081], ["O", 0.4947, 0.1691, 0.2197], ["O", 0.7826, 0.2269, 0.0965], ["O", 0.1664, 0.6273, 0.0528], ["La", 0.8983, 0.3441, 0.9762], ["O", 0.7583, 0.0204, 0.7689], ["O", 0.7444, 0.4313, 0.6605], ["Al", 0.7813, 0.2852, 0.6741], ["O", 0.0527, 0.2179, 0.0303], ["O", 0.1239, 0.2638, 0.7164], ["La", 0.9014, 0.5518, 0.5945], ["O", 0.967, 0.9386, 0.678], ["O", 0.2439, 0.1767, 0.2222], ["O", 0.2614, 0.6802, 0.5574], ["La", 0.5557, 0.9886, 0.2978], ["O", 0.5033, 0.4242, 0.3028], ["O", 0.4271, 0.7091, 0.0733], ["La", 0.1027, 0.8121, 0.6318], ["O", 0.1314, 0.8025, 0.8424]]}, "structure_after_r2scan": {"lattice_angstrom": [[12.026, -0.141, 0.064], [-0.141, 11.785, -0.01], [0.064, -0.01, 11.617]], "sites_fractional": [["Al", 0.1102, 0.405, 0.7337], ["O", 0.5361, 0.4771, 0.012], ["O", 0.6856, 0.6262, 0.827], ["La", 0.6478, 0.4221, 0.8467], ["La", 0.8654, 0.8642, 0.1192], ["La", 0.6045, 0.3267, 0.1394], ["La", 0.0624, 0.6277, 0.874], ["La", 0.597, 0.6744, 0.6542], ["O", 0.9539, 0.6931, 0.034], ["O", 0.4383, 0.012, 0.4932], ["O", 0.9225, 0.8718, 0.3218], ["La", 0.6639, 0.6485, 0.0336], ["O", 0.9763, 0.466, 0.4057], ["La", 0.12, 0.3371, 0.1959], ["O", 0.3103, 0.8969, 0.9549], ["La", 0.7174, 0.0673, 0.9729], ["La", 0.3429, 0.0647, 0.0955], ["O", 0.4828, 0.1394, 0.7314], ["Al", 0.4909, 0.1479, 0.8827], ["La", 0.3644, 0.2676, 0.349], ["O", 0.3205, 0.6784, 0.3158], ["O", 0.2424, 0.9507, 0.7077], ["La", 0.9573, 0.1048, 0.7648], ["O", 0.7367, 0.8057, 0.6099], ["La", 0.3483, 0.5246, 0.6531], ["Al", 0.0317, 0.7898, 0.3621], ["O", 0.5471, 0.7933, 0.3926], ["O", 0.7323, 0.3456, 0.3152], ["La", 0.7547, 0.7982, 0.4094], ["Al", 0.203, 0.9301, 0.8565], ["Al", 0.5188, 0.2626, 0.6551], ["O", 0.7174, 0.8347, 0.9697], ["La", 0.059, 0.2912, 0.4957], ["O", 0.1514, 0.8664, 0.409], ["Al", 0.0473, 0.6223, 0.1232], ["La", 0.3566, 0.5333, 0.9765], ["O", 0.1316, 0.0547, 0.8995], ["La", 0.1117, 0.0435, 0.3032], ["O", 0.523, 0.0179, 0.948], ["O", 0.7162, 0.9898, 0.1758], ["La", 0.1992, 0.2618, 0.9102], ["O", 0.3689, 0.9249, 0.2472], ["O", 0.9193, 0.9956, 0.9514], ["O", 0.7559, 0.4665, 0.0647], ["O", 0.1494, 0.9698, 0.115], ["La", 0.1605, 0.5767, 0.4157], ["La", 0.3555, 0.8313, 0.459], ["O", 0.3589, 0.1776, 0.9291], ["O", 0.7022, 0.0009, 0.4278], ["O", 0.2027, 0.1542, 0.4627], ["O", 0.0733, 0.6951, 0.2519], ["O", 0.6554, 0.2319, 0.6097], ["La", 0.627, 0.4107, 0.4727], ["O", 0.8039, 0.2649, 0.8218], ["O", 0.4251, 0.6293, 0.7956], ["La", 0.8276, 0.8316, 0.7917], ["La", 0.4763, 0.8289, 0.8904], ["O", 0.4321, 0.2776, 0.5374], ["O", 0.9014, 0.2264, 0.6035], ["O", 0.0019, 0.2109, 0.3241], ["O", 0.2156, 0.3961, 0.3655], ["O", 0.507, 0.3948, 0.7214], ["O", 0.5223, 0.8469, 0.6985], ["O", 0.9556, 0.0437, 0.167], ["O", 0.9951, 0.7035, 0.478], ["O", 0.7372, 0.6897, 0.2188], ["La", 0.8362, 0.5099, 0.2706], ["O", 0.2285, 0.4594, 0.8105], ["La", 0.4976, 0.6211, 0.3026], ["Al", 0.0398, 0.0539, 0.0336], ["O", 0.9556, 0.6858, 0.7224], ["La", 0.8215, 0.1383, 0.2774], ["O", 0.1044, 0.4757, 0.6033], ["La", 0.2651, 0.788, 0.1458], ["O", 0.5918, 0.2407, 0.9382], ["O", 0.2539, 0.3818, 0.0577], ["O", 0.4939, 0.5648, 0.5117], ["La", 0.3081, 0.1071, 0.6143], ["O", 0.7435, 0.58, 0.45], ["O", 0.9962, 0.482, 0.1363], ["La", 0.628, 0.0014, 0.6174], ["O", 0.0029, 0.4305, 0.832], ["O", 0.489, 0.1653, 0.2173], ["O", 0.7771, 0.2207, 0.0998], ["O", 0.1779, 0.6275, 0.0502], ["La", 0.8922, 0.3473, 0.9892], ["O", 0.7547, 0.0175, 0.7711], ["O", 0.7566, 0.4276, 0.6502], ["Al", 0.7847, 0.2815, 0.6702], ["O", 0.0424, 0.2152, 0.0287], ["O", 0.1331, 0.2584, 0.7083], ["La", 0.901, 0.5525, 0.5822], ["O", 0.967, 0.9422, 0.6787], ["O", 0.2375, 0.1778, 0.2161], ["O", 0.2546, 0.6816, 0.5649], ["La", 0.5524, 0.9905, 0.3001], ["O", 0.506, 0.4199, 0.3003], ["O", 0.4471, 0.7023, 0.0701], ["La", 0.0976, 0.8145, 0.6323], ["O", 0.1264, 0.8036, 0.8372]]}, "run_times": ["r²SCAN and HSE06 on the channel's crystal in our DFT code (8 atoms): 279 s on 16 vCPUs (AMD EPYC).", "melt, quench and vibrations of the glass with PET-MAD, 6 runs (100 atoms): 1,351 to 2,062 s each on 4 vCPUs (AMD EPYC).", "r²SCAN relaxation of the glass in our DFT code, 6 runs (100 atoms): 191 to 629 s each on 16 vCPUs (AMD EPYC, Intel Xeon).", "levels of the glass in our DFT code, once with HSE06 and twice with dielectric-dependent PBE0, 6 runs (100 atoms): 270 to 634 s each on 16 vCPUs (AMD EPYC, Intel Xeon).", "melt and quench of the insulator on the channel with PET-MAD, 10 runs (235 atoms): 1,203 to 5,766 s each on 16 vCPUs (AMD EPYC).", "r²SCAN relaxation of the stack in our DFT code, 10 runs (235 atoms): 320 to 634 s each on 16 vCPUs (AMD EPYC, Intel Xeon)."]}